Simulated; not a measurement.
{"formula": "MgPt2Zn", "space_group": "P4/mmm", "property": "optical response and colour of a metal", "method": {"name": "r²SCAN", "program": "dft", "known_error": "In our tests on 21 metals, its reflectance near 633 nm missed the measured one by 4 percentage points in the median, but by 19 to 28 in copper, TiN and AuAl₂, and in an earlier test by 38 in VN."}, "notes": ["The spectrum is that of independent particles, without local fields or spin–orbit coupling. The free electrons' damping isn't calculated, but taken as 0.1 eV. The transitions between bands are smeared by 0.1 eV, and their lifetimes, which would smooth peaks and dips, are left out.", "A reflectance is a flat surface's at normal incidence, and the colour is that of its mirror reflection in daylight. They and ε are means over polarisations. The film is free-standing and has that mean ε, and the sunlight is AM1.5G. The sphere is far smaller than the wavelength, and a value for a range is a mean over photon energy.", "The lowest plasmon is taken as the first energy at which ε₁ rises through zero with an ε₂ under 2, or under 5 if that zero is sharp. The strongest peak of energy loss can lie far higher. Over 8 eV ε₁ often grazes zero, so the plasmon can be many eV wide, and another zero could have counted. Its energy hasn't been tested against measurement."], "values": {"unscreened_plasma_energy_of_free_electrons_eV": 6.59, "least_unscreened_plasma_energy_over_polarisations_eV": 6.02, "polarisation_of_plasmon_and_onset": "along c", "lowest_plasmon_eV": 16.56, "interband_onset_eV": null, "reflectance_percent": {"450 nm": 53, "550 nm": 59, "633 nm": 61, "650 nm": 62}, "permittivity_at_633_nm": {"ε1": -7.3, "ε2": 17}, "interband_ε2": {"0.5 eV": 92, "0.75 eV": 24, "1 eV": 16, "1.25 eV": 15, "1.5 eV": 17, "2 eV": 16, "3 eV": 11, "5 eV": 6.4}, "plasmonic_quality_−ε1/ε2_at_633_nm": 0.43, "colour_CIELAB": {"L*": 81, "a*": 0, "b*": 5, "C*": 5}, "sunlight_absorbed_by_an_opaque_piece_percent": 33, "daylight_through_a_10_nm_film_percent": 28, "width_of_hyperbolic_range_eV": 0.0, "absorption_of_a_small_sphere_in_water_um2_per_um3": {"400 to 700 nm": 19, "700 to 1350 nm": 5.5}, "mean_interband_ε2_from_800_to_2500_nm": 24}, "structure": {"cell": {"a": 4.086, "c": 3.519}, "sites": [["Mg", "1a", 0, 0, 0], ["Pt", "2e", 0, 0.5, 0.5], ["Zn", "1c", 0.5, 0.5, 0]], "relaxed_in": "r²SCAN", "starting_structure": "a calculated one from the Alexandria database"}, "ground_state": {"method": "r²SCAN", "program": "dft", "energy_above_hull_meV_per_atom": 0, "magnetic_order": "none"}, "notes_on_the_results": {"notes": ["The free electrons' plasma energy is 6.59 eV (6.0 across c and 7.6 along c). The plasmon is given for light polarised along c, where the crystal conducts best. That polarisation's ε₁ first rises through zero at 4.69 eV, but with an ε₂ of 5.6 that is too damped to count as a plasmon. The lowest zero that is sharp, or has little loss, is the plasmon at 16.56 eV.", "Up to 8 eV, the mean ε₂ of the transitions between bands has local peaks of 120 at 0.4 eV and 19 at 1.7 eV. For light polarised along c, the ε₂ of the transitions between bands is already over 1 at 0.3 eV, the lowest energy that is looked at, so no onset is given. A clear window, in which it stays under 1 just above the plasmon, is looked for only where the plasmon lies under 5 eV.", "At 633 nm, by axis, ε is −3.8 + 18i across c and −14 + 15i along c. Depending on the polarisation, it reflects 56% across c and 72% along c, a contrast of 15 points by the unrounded values.", "The absorption of a small sphere of it in water has no strong, clear peak between 0.5 and 5 eV, but rises to 66 μm² per μm³ by 5 eV. The sphere's plasmon needs ε₁ near −3.5 and a small ε₂.", "From 7.39 eV to 8 eV, the highest that is looked at, ε₁ is negative for one polarisation and positive for another, and that is the widest of several such stretches. But to count as hyperbolic it has to be larger in size than ε₂ in both, and no such range is 0.05 eV wide. Within that stretch it comes nearest at 7.99 eV, where ε is −0.37 + 3.5i across c and 0.34 + 3.3i along c."]}, "run_times": {"this_property": ["r²SCAN single point with independent-particle optics (4 atoms, 972 k-points, 29 empty bands): 3.0 min on 4 vCPUs (AMD EPYC)."]}}